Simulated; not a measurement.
{"formula": "K3Tl2Br5", "space_group": "C2/m", "property": "spin–orbit splittings at the band edges", "method": {"name": "r²SCAN with spin–orbit coupling", "program": "dft", "known_error": "In our tests on 11 semiconductors with no atom heavier than tellurium, r²SCAN's split-off energies were typically 5% under the measured ones (in Carrier and Wei, arXiv:cond-mat/0403409), while its gaps are usually too narrow, and its spin splittings have had only one test against measurement (Sakano et al., arXiv:1205.3005)."}, "notes": ["The bands, and so the gap, were made self-consistent with spin–orbit coupling, with no atom moved.", "The crystal has an inversion, which with time reversal keeps every level twofold, so no band's spins are split.", "Coordinates of k are in the reciprocal axes of the conventional cell.", "The remaining notes are on the crystal's structure and ground state.", "Without spin–orbit coupling, the gap in r²SCAN+rVV10 of a halide of Tl or Pb is typically about 10% too narrow.", "With spin–orbit coupling a gap in r²SCAN+rVV10 is usually too narrow, so it needn't be nearer the real one than the gap without."], "values": {"r²SCAN_gap_without_the_coupling_eV": 4.0, "r²SCAN_gap_with_the_coupling_eV": 3.68, "valence_top_at": "zone-boundary point k = (1, 0, 0)", "conduction_bottom_at": "zone-boundary point k = (1, 0, 0)", "valence_spin_splitting_meV": 0, "valence_spin_splitting_coefficient_α_eV_Å": 0, "conduction_spin_splitting_meV": 0, "conduction_spin_splitting_coefficient_α_eV_Å": 0}, "structure": {"cell": {"a": 16.847, "b": 4.384, "c": 12.073, "beta": 126.97}, "sites": [["K", "2a", 0, 0, 0], ["K", "4i", 0.3887, 0, 0.6275], ["Tl", "4i", 0.1708, 0, 0.7703], ["Br", "2d", 0, 0.5, 0.5], ["Br", "4i", 0.2089, 0, 0.3005], ["Br", "4i", 0.3952, 0, 0.0795]], "relaxed_in": "r²SCAN+rVV10", "starting_structure": "a calculated one from the Alexandria database"}, "ground_state": {"method": "r²SCAN+rVV10", "program": "dft", "energy_above_hull_meV_per_atom": 72, "magnetic_order": "none"}, "notes_on_the_results": {"notes": ["Without the coupling, neither edge is a threefold level that lies clear of the other bands, so no split-off energy is given."]}, "run_times": {"this_property": ["r²SCAN single point, 2 runs (10 atoms): 4 s (36 k-points) and 6 s (120 k-points) on 4 vCPUs (AMD EPYC).", "r²SCAN single point with band energies (10 atoms, 36 k-points, bands at 64 k-points): 7 s on 16 vCPUs (Intel Xeon).", "r²SCAN single point with band energies (10 atoms, 36 k-points, bands at 5 k-points): 4 s on 4 vCPUs (AMD EPYC).", "r²SCAN+SOC single point with band energies (10 atoms, 36 k-points, with a search for the band edges over many further k-points): 8 s on 16 vCPUs (Intel Xeon).", "Together these used 4.9 vCPU-minutes."]}}